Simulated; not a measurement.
{"formula": "FePTe", "space_group": "P2_1/c", "property": "band gap", "method": {"name": "HSE06, without phonons or spin–orbit coupling, but for the values that name the coupling", "program": "dft", "known_error": "In our tests on eight compounds of Cr, Fe, Co or Ni without moments, HSE06's gap was always wider than the measured one, by 0.5 to 2.3 eV, about as much as it lay above plain r²SCAN's."}, "notes": ["If this gap lies between the filled and the empty d levels of Fe, HSE06 may overstate it, since in pyrite it sets such levels over 1 eV farther apart than GW does (Zhang and Jiang, 2021, Front. Chem. 9, 747972).", "HSE06's band edges were sought on its k-mesh, at points where the ground state's bands lie at or near their edges, and where its own levels pointed to a narrower gap. So a place that symmetry doesn't fix is usually taken from those bands, and is only rough.", "The change that spin–orbit coupling makes to the gap is from HSE06 made self-consistent with it.", "Coordinates of k are in the reciprocal axes of the conventional cell."], "caution": "The crystal's structure or ground state is in some doubt; see the notes after the results.", "values": {"band_gap_eV": 1.74, "gap_type": "indirect", "valence_top_at": "near k = (0.4, 0, −0.4)", "conduction_bottom_at": "near k = (0.22, 0.36, 0.17)", "least_direct_gap_eV": 1.86, "least_direct_gap_at": "zone-boundary point k = (0.5, 0, 0)", "band_gap_with_spin_orbit_eV": 1.71, "least_direct_gap_with_spin_orbit_eV": 1.85}, "structure": {"cell": {"a": 6.048, "b": 5.938, "c": 6.032, "beta": 113.32}, "sites": [["Fe", "4e", 0.2956, 0.0172, 0.2959], ["P", "4e", 0.361, 0.1459, 0.6624], ["Te", "4e", 0.1563, 0.6246, 0.3602]], "relaxed_in": "r²SCAN", "starting_structure": "a guess, made by putting other elements into a known structure and scaling its cell"}, "ground_state": {"method": "r²SCAN", "program": "dft", "energy_above_hull_meV_per_atom": 74, "band_gap_eV": 1.04, "band_gap_with_spin_orbit_eV": 1.02, "magnetic_order": "none"}, "notes_on_the_results": {"notes": ["The remaining notes are on the crystal's structure and ground state.", "The crystal's relaxation moved far from the starting structure."]}, "run_times": {"this_property": ["HSE06 single point with band energies, 2 runs (12 atoms): 16 s (3×3×3 k-mesh, bands at 4 k-points) and 29 s (80 k-points, bands at 9 k-points) on 16 vCPUs (AMD EPYC).", "HSE06+SOC single point with band energies (12 atoms, 3×3×3 k-mesh, bands at 4 k-points): 2.1 min on 16 vCPUs (AMD EPYC).", "Together these used 46 vCPU-minutes."]}}